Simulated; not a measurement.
{"formula": "Zn5SeS4", "space_group": "I-4m2", "property": "point defect", "of": {"defect": "Se vacancy"}, "method": {"name": "r²SCAN supercell at one k-point, searched from several starting structures in PBEsol, corrected for its size, and set against HSE06's band edges", "program": "VASP 6.6.1, with our DFT code for the band edges and the permittivity, and pydefect 0.10.1 for the correction", "known_error": "Seven anion vacancies' levels were 0.6 eV from measured ones on average; formation energies were 0.5 eV off for Schottky and Frenkel pairs, nearly all in halides, and a like calculation of neutral oxygen vacancies was 0.8 eV off."}, "notes": ["The remaining notes are on the crystal's structure and ground state.", "The gap in r²SCAN is typically 20 to 30% too narrow, by our tests."], "caution": "Some of these results are doubtful; see the notes after them.", "values": {"host_band_gap_eV": 3.05, "stable_charges": [2, 0, -1, -2], "transition_levels": [{"charges": "+2/0", "above_valence_band_eV": 1.45, "below_conduction_band_eV": 1.59}, {"charges": "0/-1", "above_valence_band_eV": 2.44, "below_conduction_band_eV": 0.6}, {"charges": "-1/-2", "above_valence_band_eV": 2.54, "below_conduction_band_eV": 0.5}], "formation_energy_with_fermi_level_at_valence_band_top_eV": {"+2": -0.91, "+1": 0.91, "0": 2.0, "-1": 4.44, "-2": 6.99}, "formation_energy_with_fermi_level_in_mid_gap_eV": 2.0, "growth_for_these_energies": {"favours_the_defect": "most", "chemical_potentials_from_elements_at_0_K_eV": {"Se": -1.7}, "in_equilibrium_with": ["the phases into which the crystal would decompose, in its place", "elemental Zn", "solid ZnSe from the Materials Project"]}, "opposite_growth": {"chemical_potentials_from_elements_at_0_K_eV": {"Se": 0.0}, "in_equilibrium_with": ["the phases into which the crystal would decompose, in its place", "elemental Se"], "adds_to_formation_energy_eV": 1.7}, "unpaired_electrons": {"+2": 0, "0": 0, "-1": 1, "-2": 0}, "capture_of_a_carrier": {"charge_before": 1, "captures": "hole", "zero_phonon_line_eV": 1.81, "relaxation_energy_eV": 1.14, "mean_phonon_energy_meV": 16, "huang_rhys_factor": 69.4, "classical_barrier_to_nonradiative_capture_eV": 0.1, "emission_peak_if_radiative_eV": 0.67, "emission_width_at_300_K_eV": 0.58}}, "structure": {"cell": {"a": 3.851, "c": 27.201}, "sites": [["Zn", "2a", 0, 0, 0], ["Zn", "4e", 0, 0, 0.1957], ["Zn", "4e", 0, 0, 0.4022], ["Se", "2c", 0, 0.5, 0.25], ["S", "4f", 0, 0.5, 0.0489], ["S", "4f", 0, 0.5, 0.6468]], "relaxed_in": "r²SCAN", "starting_structure": "a calculated one from the Materials Project"}, "ground_state": {"method": "r²SCAN", "program": "our DFT code", "energy_above_hull_meV_per_atom": 6, "magnetic_order": "none"}, "notes_on_the_results": {"notes": ["Charges from +2 to −2 were calculated, in a supercell of 90 atoms whose images lie 11.6 Å apart. There, at one mean-value k-point, away from Γ, VASP relaxed 13 defect structures with PBEsol, and then, with r²SCAN, the best at each charge that the defect held. A relaxation stops, often at its first step in the second functional, once it is predicted to gain under 4 meV more in the first or 8 meV in the second, and that gain is counted. One that runs out of steps may have up to 50 meV left. The size correction (after Kumagai and Oba) uses a static permittivity of 8.7.", "Aligned by the mean electrostatic potential, HSE06's valence-band top lies 0.41 eV below r²SCAN's, and its conduction-band bottom 0.20 eV above r²SCAN's, whose gap is 2.43 eV with the supercell's settings. Unless it is said below, a deep level stays put while those edges move, so its depth changes by that edge's shift.", "The level (+2/0) takes more than one electron at once (negative U), and there the charge +1 lies 0.36 eV higher.", "At a charge of +2, its 4 nearest Zn (at first 2.43 Å away) move about 0.5 Å outwards. At a charge of 0, its 4 nearest Zn (at first 2.43 Å away) move by up to 0.1 Å outwards and 0.6 Å inwards. At a charge of −1, with one unpaired electron and 57% of the atoms' spin on four Zn, its 4 nearest Zn (at first 2.43 Å away) move about 0.5 Å inwards. At a charge of −2, its 4 nearest Zn (at first 2.43 Å away) move about 0.5 Å inwards.", "These energies put the crystal 6 meV per atom above its competing phases of other formulas, which is within the functional's error, so it is taken as level with them, which narrows the chemical potentials' range or fixes them.", "At a charge of +1 the defect can capture a hole from the valence-band top, which frees 1.81 eV. The atoms then move, by 7.4 amu^½ Å in mass-weighted distance, and give 1.14 eV to phonons, so the emission peaks at 0.67 eV. Of that relaxation, 0.12 eV is the correction for the cell's size, mostly for the ions' polarisation beyond it. The motion and its forces are only those within the cell. By the forces that set off that motion, the phonons' mean energy is 16 meV, and so the Huang–Rhys factor is 69. That makes the band 0.32 eV wide at half its height in the cold, and 0.58 eV at 300 K. The two states' parabolas cross 0.10 eV up, which is the classical barrier to capture without light. Any error in HSE06's gap passes into these energies. This capture is at the level (+2/+1), 1.81 eV above the valence-band top and 1.23 eV below the conduction-band bottom. That isn't among the levels above, since the state at a charge of +1 misses being stable by 0.36 eV where it comes nearest. In that state, with one unpaired electron and 41% of the atoms' spin on two Zn, its 4 nearest Zn (at first 2.43 Å away) move by up to 0.3 Å outwards and 0.1 Å inwards. Stiff modes rule the phonons' mean energy, so the Huang–Rhys factor is a lower bound. In our tests in GaN, this method's emission peaks were 0.15 to 0.9 eV too low.", "With the Fermi level less than 0.45 eV above the valence-band top its energy is below zero, so it would form until it had pushed the Fermi level back.", "The charge −1 is stable by only 0.05 eV, which is within this method's error, so it may not be stable at all. HSE06 often makes so wide a gap too narrow, by a few tenths of an eV or, in the widest, by over 2 eV, so levels may lie further from one edge or both than is given, and one just inside the true gap may be missed. The edges' error also passes into the formation energies of charged states, and of those with a shallow or localised carrier."]}, "run_times": {"this_property": ["Our DFT code, r²SCAN single point (10 atoms, 49 k-points): 9 s on 4 vCPUs (AMD EPYC).", "Our DFT code, HSE06 single point (10 atoms, 49 k-points): 41 s on 16 vCPUs (AMD EPYC).", "Our DFT code, r²SCAN single point with band energies (10 atoms, 144 k-points, bands at 4 k-points): 14 s on 4 vCPUs (AMD EPYC).", "Our DFT code, r²SCAN DFPT Γ-point phonons, permittivity and Born charges with their ground state (10 atoms, 81 k-points, further k-points of its own for the field's response): 33 s on 16 vCPUs (AMD EPYC).", "pydefect, finite-size charge corrections, 16 runs: 2 to 4 s each on 4 vCPUs, summing to 42 s.", "Its runs, timed or not, include those on the perfect crystal, and any on an element, but not those behind its hull of competing phases."]}}